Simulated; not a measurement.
{"formula": "Ba6Au5P", "space_group": "Immm", "property": "relaxed structure and formation energy", "method": {"name": "r²SCAN", "program": "our DFT code", "known_error": "On alloys and other crystals with few anions or none in our tests, it missed measured formation enthalpies by 0.05 eV per atom and volumes by 1.5% on average. Its competing phases and elements may have used any of our builds. Put on one zero, their energies agreed within 0.13 meV per atom in nine of ten, but about one magnetic run in fifty ended in another state."}, "notes": ["A learned potential took the relaxation's first steps, and DFT finished it. No distortion of lower symmetry was looked for, except any that an order of spins or orbitals brings, so the crystal may be unstable against one.", "The values with spin–orbit coupling rest on a further run, with no atom moved. All the others leave it out. In our tests on six compounds, our DFT code and VASP differed by 0.01 eV per atom on average in the coupling's effect on the formation energy.", "The hull is built from a list of measured and predicted phases of these elements, in the same method. Most of those were relaxed by a learned potential and then loosely by DFT, which in a few left the potential's cell as it was.", "In our tests the cohesive energies of 22 transition metals missed by 0.4 eV per atom on average, and a compound carries its elements' errors in proportion.", "The states at the Fermi level are averaged over about 0.1 eV.", "A label such as Ba1 counts that element's sites, in the structure's order.", "The formation energy is relative to bcc Ba, fcc Au and black P (measured enthalpies usually start from red P or else from white P, which lies higher).", "Our list of phases has no other structure of this formula, so none was compared."], "values": {"formation_energy_eV_per_atom": -0.848, "energy_above_hull_meV_per_atom": 44, "cohesive_energy_eV_per_atom": 3.57, "band_gap_eV": 0.0, "states_at_fermi_level_per_eV_per_atom": 0.71, "unenhanced_sommerfeld_coefficient_mJ_per_K2_per_mol_of_atoms": 1.67, "density_g_per_cm3": 8.1, "volume_Å3_per_atom": 31.41, "magnetic_order": "none", "formation_energy_with_spin_orbit_eV_per_atom": -0.834, "band_gap_with_spin_orbit_eV": 0.0, "states_at_fermi_level_with_spin_orbit_per_eV_per_atom": 0.7, "dimensions_of_bonding": 3, "is_polar": false, "nearest_neighbours_Å": {"Ba–P": 3.36, "Ba–Au": 3.41}, "neighbours": {"Ba1": "2 P at 3.37 Å and 6 Au (2 at 3.49, 2 at 3.52 and 2 at 3.53 Å)", "Ba2": "1 P at 3.36 Å and 7 Au (4 at 3.41, 2 at 3.46 and 1 at 3.49 Å)", "Au1": "8 Ba (4 at 3.41 and 4 at 3.49 Å)", "Au2": "8 Ba (4 at 3.46, 2 at 3.49 and 2 at 3.52 Å)", "Au3": "8 Ba (6 at 3.41 and 2 at 3.53 Å)", "P": "8 Ba (4 at 3.36 and 4 at 3.37 Å) [PBa₈ cube]"}, "shortest_distances_of_other_pairs_Å": {"Ba–Ba": 3.77, "Au–Au": 3.86}, "lowest_mixture_of_other_formulas": [{"formula": "BaAu", "space_group": "Pnma", "share_of_atoms": 0.633, "formation_energy_eV_per_atom": -0.789, "structure_is_from": "the Materials Project"}, {"formula": "Ba8AuP5", "space_group": "I-4", "share_of_atoms": 0.233, "formation_energy_eV_per_atom": -1.221, "structure_is_from": "Alexandria"}, {"formula": "Ba3Au5", "space_group": "Cmcm", "share_of_atoms": 0.133, "formation_energy_eV_per_atom": -0.81, "structure_is_by_analogy": true}], "energy_above_that_mixture_meV_per_atom": 44}, "structure": {"cell": {"a": 5.593, "b": 7.947, "c": 16.963}, "sites": [["Ba", "4g", 0, 0.2631, 0], ["Ba", "8l", 0, 0.2446, 0.3382], ["Au", "2b", 0, 0.5, 0.5], ["Au", "4i", 0, 0, 0.167], ["Au", "4j", 0.5, 0, 0.3236], ["P", "2c", 0.5, 0.5, 0]], "relaxed_in": "r²SCAN", "before_relaxation": {"source": "a calculated one from the Alexandria database", "space_group": "Immm", "cell": {"a": 5.661, "b": 8.023, "c": 17.122}, "sites": [["Ba", "4g", 0, 0.2637, 0], ["Ba", "8l", 0, 0.2442, 0.3383], ["Au", "2b", 0, 0.5, 0.5], ["Au", "4i", 0, 0, 0.1674], ["Au", "4j", 0.5, 0, 0.3244], ["P", "2c", 0.5, 0.5, 0]]}}, "notes_on_the_results": {"notes": ["No lower state came from starting with parallel or opposed spins."]}, "run_times": {"relaxation_and_ground_state": ["The learned potential PET-MAD, first guess at the structure, which DFT may not use (12 atoms): 17 s on 4 vCPUs (AMD EPYC).", "Our DFT code, r²SCAN single point, 2 runs (12 atoms): 16 s (120 k-points, light settings) and 19 s (24 k-points, spin-polarised) on 4 vCPUs (AMD EPYC).", "Our DFT code, r²SCAN single point, 9 runs (12 atoms): from 9 s to 16 s (both of those: 120 k-points, spin-polarised, light settings) on 16 vCPUs (AMD EPYC), summing to 1.7 min.", "Our DFT code, r²SCAN relaxation (12 atoms, 120 k-points, 4 steps): 12 s on 16 vCPUs (AMD EPYC).", "Our DFT code, r²SCAN single point with band energies (12 atoms, 135 k-points, bands at 116 k-points): 21 s on 16 vCPUs (AMD EPYC).", "Our DFT code, r²SCAN single point with density of states (12 atoms, 48 k-points, 384-point k-mesh for the density of states): 13 s on 16 vCPUs (AMD EPYC).", "Our DFT code, r²SCAN+SOC single point with density of states (12 atoms, 48 k-points, 384-point k-mesh for the density of states): 40 s on 16 vCPUs (AMD EPYC).", "Together these used 54 vCPU-minutes."]}}